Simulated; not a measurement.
{"formula": "NiZr6Cl15", "space_group": "Im-3m", "property": "magnetic moments under pressure", "method": {"name": "r²SCAN, from cells of slightly less and more volume with the shape and atoms relaxed, at 0 K", "program": "dft", "known_error": "In our tests of r²SCAN on three strongly magnetic metals, the net moment's fall with pressure was within 12% of the measured one in two of them, but three times too small in YFe₂, and in 29 crystals whose d ln m/d ln V was 1 or more, another meta-GGA found no magnetic order in half, and typically differed by a factor of two in the rest."}, "notes": ["The remaining notes are on the crystal's structure and ground state.", "Without a U, r²SCAN can turn an insulating oxide or halide with moments into a metal.", "r²SCAN can give a metal moments that are too large, or that the real one lacks, and can choose the wrong order."], "caution": "The crystal's structure or ground state is in some doubt; see the notes after the results.", "values": {"log_moment_slope_with_log_volume": 0.25, "hydrostatic_bulk_modulus_GPa": 33.2}, "structure": {"cell": {"a": 10.272}, "sites": [["Ni", "2a", 0, 0, 0], ["Zr", "12e", 0.2416, 0, 0], ["Cl", "6b", 0, 0.5, 0.5], ["Cl", "24h", 0, 0.2476, 0.2476]], "relaxed_in": "r²SCAN", "starting_structure": "a calculated one from the Materials Project"}, "ground_state": {"method": "r²SCAN", "program": "dft", "energy_above_hull_meV_per_atom": 0, "magnetic_order": "ferromagnetic", "kind_of_order_is_decided_in_this_method": false}, "notes_on_the_results": {"notes": ["With 2% less and more volume (steps of 0.02 in ln V), and the shape and atoms relaxed, in the same magnetic order, the pressure changes by +0.71 and −0.62 GPa, which is a bulk modulus of 33.2 GPa.", "The integral of the spin density's size, which is 0.05 μB per atom, changes by −0.64% when squeezed and by +0.37% when stretched, so d ln m/d ln V is 0.25. The net moment changes by −0.005 and +0.002 μB per formula unit.", "The remaining notes are on the crystal's structure and ground state.", "The magnetic order is undecided, since the lowest states are too close to rank with confidence.", "The ground state's Fermi level lies about 0.2 eV above a gap of about 0.9 eV, with 1 electron between them for every 22 atoms."]}, "run_times": {"this_property": ["r²SCAN relaxation in a fixed cell, 3 runs (22 atoms, 6×6×6 k-mesh, spin-polarised): from 29 s (2 steps) to 47 s (4 steps) on 16 vCPUs (AMD EPYC), summing to 1.9 min."]}}